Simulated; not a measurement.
{"formula": "Cs6H5F", "space_group": "C2/m", "property": "orbital make-up of the electronic states", "method": {"name": "r²SCAN+rVV10, with Löwdin's projections of the states", "program": "our DFT code", "known_error": "In our tests on 61 crystals, our DFT code and VASP agreed within 0.05 eV on a centre and 1 point on a share nine times in ten, but another choice of orbitals often changes a share by 10 to 60% of itself, and typically moves a centre by 0.1 eV, or by 0.3 for an early metal's d and 0.7 for a metal's p."}, "notes": ["Our DFT code projects the states on free atoms' orbitals, made orthogonal by Löwdin's method, and our own script averages over energy, so counts and shares are approximate.", "A shell's centre is the mean energy of the middle 80% of its filled states, over all its element's atoms, and its marks are the means around their 10% and 90% points. Its count includes its share of the bonds, so a formally empty shell has one too.", "What a shell has below the lowest energy that is counted, as in the 2s bands of N, O and F, is left out, so its count can be short.", "Energies are from the valence-band top, and states are counted down to −12 eV, or −17 for Cs 5p. A shell may have gaps between its marks, so its centre is a mean and needn't be a level. Weight in a distant band can pull a mark far out, and the centre too.", "The shares of the highest filled and the lowest empty state are means over any states that are degenerate with them. Those within 0.3 eV can differ, since a flatter band nearby can outweigh that state.", "The empty d shell of Cs isn't projected on, so the other atoms' shares take in part of that weight.", "These states are calculated without spin–orbit coupling, which would split Cs 5p.", "The remaining notes are on the crystal's structure and ground state.", "The gap in r²SCAN+rVV10 is typically 20 to 30% too narrow, by our tests."], "caution": "Some of these results are doubtful; see the notes after them.", "structure": {"cell": {"a": 7.616, "b": 13.192, "c": 7.61, "beta": 109.51}, "sites": [["Cs", "4i", 0.2585, 0, 0.7425], ["Cs", "8j", 0.2432, 0.3382, 0.7449], ["H", "2a", 0, 0, 0], ["H", "4g", 0, 0.3314, 0], ["H", "4h", 0, 0.1661, 0.5], ["F", "2d", 0, 0.5, 0.5]], "relaxed_in": "r²SCAN+rVV10", "starting_structure": "a calculated one from the Alexandria database"}, "values": {"filled_shells": {"Cs 5p": {"electrons_per_atom": 6.0, "centre_eV": -8.35, "lower_mark_eV": -8.8, "upper_mark_eV": -8.0}, "H 1s": {"electrons_per_atom": 1.6, "centre_eV": -0.59, "lower_mark_eV": -1.4, "upper_mark_eV": -0.2}, "F 2p": {"electrons_per_atom": 5.8, "centre_eV": -3.42, "lower_mark_eV": -3.7, "upper_mark_eV": -3.4}}, "shares_within_0.3_eV_of_the_valence_band_top_percent": {"H 1s": 85, "the rest": 15}, "shares_within_0.3_eV_of_the_conduction_band_bottom_percent": {"H 1s": 2, "F 2p": 1, "the rest": 97}, "shares_of_the_highest_filled_state_percent": {"H 1s": 92, "the rest": 8}, "shares_of_the_lowest_empty_state_percent": {"F 2p": 1, "the rest": 99}}, "ground_state": {"method": "r²SCAN+rVV10", "program": "our DFT code", "energy_above_hull_meV_per_atom": 8, "magnetic_order": "none"}, "notes_on_the_results": {"notes": ["The highest energy at which Cs 5p holds most of the states is −7.96 eV, and the next band begins 4.50 eV above that.", "The rest of the states lies in shells that aren't named, such as most elements' outer s, or in no orbital, as between the atoms. At the conduction-band bottom it is so large that the named shells are a poor description. Most metals' empty p shells aren't projected on, so their neighbours' counts and shares take in part of that weight."]}, "run_times": {"this_property": ["Our DFT code, r²SCAN+rVV10 single point with density of states (12 atoms, 4×4×4 k-mesh, 648-point k-mesh for the density of states): 47 s on 16 vCPUs (Intel Xeon)."]}}